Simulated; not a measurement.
{"formula": "CsPbErBr6", "space_group": "P312", "property": "refractive index and optical absorption", "method": {"name": "r²SCAN+rVV10 by independent particles, moved to HSE06's gap, without excitons, local fields, phonons or spin–orbit coupling", "program": "our DFT code", "known_error": "We have no test with 4f electrons held in the core, and in our tests on 54 other crystals with direct gaps over 1.2 eV, it missed the refractive index measured below the gap by 3% on average."}, "notes": ["If p, d or f levels of Pb form a band edge, spin–orbit coupling mixes them, which can shrink the spread between polarisations. The 4f electrons of Er are held in the core, so every transition from or to them is missing, and the real crystal can absorb light below these onsets.", "The onsets share the error of HSE06's gap. In our tests on ten halides of Tl or Pb, HSE06 without spin–orbit coupling missed the measured gap by 0.3 eV on average, either way.", "In our tests on five halides of Tl or Pb, HSE06's gap with the coupling was 0.4 to 1.0 eV narrower than the measured one.", "Coordinates of k are in the reciprocal axes of the conventional cell.", "The remaining notes are on the crystal's structure and ground state.", "Er is calculated as trivalent, with its 4f electrons held in the core, so their moment and levels are left out. Its PAW file is pslibrary's, regenerated with an added f projector that was set by agreement with VASP.", "The gap in r²SCAN+rVV10 is usually too narrow, but the 4f levels that are left out, above all Pr's and Tb's, can really lie inside a wide gap, and make the real one narrower still.", "With spin–orbit coupling a gap in r²SCAN+rVV10 is usually too narrow, so it needn't be nearer the real one than the gap without.", "The ground state's values with spin–orbit coupling are our DFT code's without it, plus the changes that VASP finds in r²SCAN, since our DFT code can't add it with our PAW files that hold 4f electrons in the core."], "caution": "Some of these results are doubtful; see the notes after them.", "structure": {"cell": {"a": 7.597, "c": 7.414}, "sites": [["Cs", "1a", 0, 0, 0], ["Pb", "1d", "1/3", "2/3", 0.5], ["Er", "1f", "2/3", "1/3", 0.5], ["Br", "6l", 0.3921, 0.0244, 0.7223]], "relaxed_in": "r²SCAN+rVV10", "starting_structure": "a calculated one from the Alexandria database"}, "values": {"refractive_index_at_long_wavelengths": 1.83, "electronic_permittivity": 3.34, "refractive_index_at_589_nm": 1.88, "refractive_index_at_589_nm_by_polarisation": {"across c": 1.9, "along c": 1.85}, "birefringence_at_long_wavelengths": 0.039, "birefringence_at_589_nm": 0.047, "abbe_number": 22, "onset_of_direct_absorption_at_1_per_μm_eV": 4.92, "onset_above_band_gap_eV": 0.01, "onset_of_direct_absorption_at_10_per_μm_eV": 5.02, "direct_absorption_at_589_nm_per_μm": 0, "efficiency_of_an_ideal_solar_cell_0.5_μm_thick_by_direct_absorption_percent": 0.0}, "ground_state": {"method": "r²SCAN+rVV10", "program": "our DFT code", "energy_above_hull_meV_per_atom": 45, "magnetic_order_without_4f_moments": "none"}, "notes_on_the_results": {"notes": ["Every transition is moved up by 0.51 eV, which makes the least direct gap 4.92 eV, as in HSE06. That is also its band gap, to within 0.02 eV.", "The transition across r²SCAN+rVV10's least direct gap, at a point near k = (0.33, 0.33, 0.28), is allowed: its Kane energy 2|p|²/m is 2.50 eV, as a mean over polarisations (3.7 across c and 0.00 along c).", "Some polarisation reaches 1 per μm at 4.92 eV, and at 5.08 eV all of them do, a spread of 0.16 eV. By axis, it is first reached at 4.92 eV across c and 5.08 eV along c.", "Up to 12 eV, the mean ε₂, smoothed by 0.1 eV, has 5 peaks, of which the lowest in energy and the most prominent are 6.0 at 5.3 eV, 5.7 at 5.9 eV, 5.1 at 6.5 eV and 2.9 at 9.2 eV.", "Spin–orbit coupling, which is left out, narrows the least direct gap by an estimated 0.90 eV, and may move the onsets by as much.", "The remaining notes are on the crystal's structure and ground state.", "The ground state's band edges weren't searched for again with spin–orbit coupling, so its gap with that may be too wide."]}, "run_times": {"this_property": ["Our DFT code, HSE06 single point with band energies (9 atoms, 3×3×3 k-mesh, bands at 5 k-points): 67 s on 16 vCPUs (Intel Xeon).", "Our DFT code, r²SCAN+rVV10 single point with independent-particle optics (9 atoms, 4×4×4 k-mesh, 105 bands, k·p interpolation between the k-points): 49 s on 4 vCPUs (Intel Xeon).", "Our DFT code, r²SCAN+rVV10 single point with independent-particle optics (9 atoms, 4×4×4 k-mesh, 1 k-point for the optics, 34 empty bands): 36 s on 4 vCPUs (Intel Xeon).", "Together these used 24 vCPU-minutes."]}}